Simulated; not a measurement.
{"formula": "ReP2O7", "space_group": "P-1", "property": "relaxed structure and formation energy", "method": {"name": "r²SCAN", "program": "dft", "known_error": "On oxides and halides in our tests, it missed measured formation enthalpies by 0.07 eV per atom and volumes by 1% on average. Its competing phases and elements may have used any of our builds. Put on one zero, their energies agreed within 0.13 meV per atom in nine of ten, but about one magnetic run in fifty ended in another state."}, "notes": ["The values with spin–orbit coupling rest on a further run, with no atom moved and the spins started along c. All the others leave it out.", "The hull is built from a list of measured and predicted phases of these elements, in the same method. Most of those were relaxed by a learned potential and then loosely by DFT, which in a few left the potential's cell as it was.", "In our tests the cohesive energies of 22 transition metals missed by 0.4 eV per atom on average, and a compound carries its elements' errors in proportion.", "A label such as Re1 counts that element's sites, in the structure's order.", "The formation energy is relative to hcp Re, black P (measured enthalpies usually start from red P or else from white P, which lies higher) and O₂ molecules.", "Its gap is called direct or indirect in the zone of the magnetic cell, which is twice as large as the crystal's primitive cell and folds its bands.", "With spin–orbit coupling a gap in r²SCAN is usually too narrow, so it needn't be nearer the real one than the gap without.", "The magnetic orders were compared without spin–orbit coupling, which is strong on Re, and can change which is lowest.", "r²SCAN can choose the wrong magnetic order, or give one to a crystal that really has none."], "caution": "Some of these results are doubtful; see the notes after them.", "structure": {"cell": {"a": 4.88, "b": 6.988, "c": 8.15, "alpha": 91.68, "beta": 93.13, "gamma": 106.51}, "sites": [["Re", "1a", 0, 0, 0], ["Re", "1h", 0.5, 0.5, 0.5], ["P", "2i", 0.023, 0.6392, 0.2622], ["P", "2i", 0.3769, 0.7484, 0.8123], ["O", "2i", 0.137, 0.3316, 0.5883], ["O", "2i", 0.1114, 0.8225, 0.1621], ["O", "2i", 0.1897, 0.5303, 0.8577], ["O", "2i", 0.1918, 0.8891, 0.8234], ["O", "2i", 0.2839, 0.5694, 0.3059], ["O", "2i", 0.3726, 0.2067, 0.0603], ["O", "2i", 0.4578, 0.7339, 0.6355]], "relaxed_in": "r²SCAN", "before_relaxation": {"source": "a calculated one from the Open Quantum Materials Database", "space_group": "P-1", "cell": {"a": 4.835, "b": 6.875, "c": 8.018, "alpha": 91.19, "beta": 91.97, "gamma": 107.98}, "sites": [["Re", "1a", 0, 0, 0], ["Re", "1h", 0.5, 0.5, 0.5], ["P", "2i", 0.0446, 0.6426, 0.2634], ["P", "2i", 0.3808, 0.7527, 0.8088], ["O", "2i", 0.1104, 0.3285, 0.579], ["O", "2i", 0.1399, 0.8334, 0.1624], ["O", "2i", 0.1785, 0.5282, 0.855], ["O", "2i", 0.2027, 0.9006, 0.8169], ["O", "2i", 0.3103, 0.5725, 0.2958], ["O", "2i", 0.3749, 0.2184, 0.0587], ["O", "2i", 0.4702, 0.7469, 0.6278]]}}, "values": {"formation_energy_eV_per_atom": -2.082, "energy_above_hull_meV_per_atom": 0, "cohesive_energy_eV_per_atom": 5.5, "band_gap_eV": 2.03, "gap_is_direct": false, "least_direct_gap_eV": 2.09, "density_g_per_cm3": 4.5, "volume_Å3_per_atom": 13.29, "magnetic_order": "antiferromagnetic", "kind_of_order_is_decided_in_this_method": true, "net_moment_μB_per_formula_unit": 0.0, "formation_energy_with_spin_orbit_eV_per_atom": -2.075, "band_gap_with_spin_orbit_eV": 1.81, "dimensions_of_bonding": 3, "is_polar": false, "nearest_neighbours_Å": {"P–O": 1.51, "Re–O": 2.0}, "neighbours": {"Re1 and Re2": "6 O at 2.00 to 2.01 Å [ReO₆ octahedron]", "P1 and P2": "4 O at 1.51 to 1.60 Å", "O1, O2, O4, O5, O6 and O7": "1 P at 1.51 to 1.52 Å and 1 Re at 2.00 to 2.01 Å (P–O–Re 131 to 148°)", "O3": "2 P at 1.60 Å (128° apart)"}, "lowest_mixture_of_other_formulas": [{"formula": "RePO5", "space_group": "C2/c", "share_of_atoms": 0.607, "formation_energy_eV_per_atom": -2.006, "structure_is_from": "the Materials Project"}, {"formula": "P2O5", "space_group": "Pnma", "share_of_atoms": 0.373, "formation_energy_eV_per_atom": -2.118, "structure_is_from": "the Materials Project"}, {"formula": "Re2P", "space_group": "Pnma", "share_of_atoms": 0.02, "formation_energy_eV_per_atom": -0.307, "structure_is_from": "the Materials Project"}], "energy_above_that_mixture_meV_per_atom": -68}, "notes_on_the_results": {"notes": ["DFT reaches this structure both by itself and after a learned potential has taken the relaxation's first steps. No distortion of lower symmetry was looked for, except any that an order of spins or orbitals brings, so the crystal may be unstable against one.", "Through its 6 O, each Re shares corners with 6 P. Through its 4 O, each P shares corners with 3 Re and 1 P (P–O–P 128°).", "Another structure of this formula, one built by analogy with a form of MnP₂O₇, in space group P2_1, lies 7 meV per atom above the crystal.", "Its band edges weren't searched for again with spin–orbit coupling, so its gap with that may be too wide.", "Without a U, the gap in r²SCAN of a compound with moments on an open d shell can be several times too narrow."]}, "run_times": {"relaxation_and_ground_state": ["The learned potential PET-MAD, first guess at the structure, which DFT may not use (20 atoms): 24 s on 4 vCPUs (AMD EPYC).", "r²SCAN single point, 19 runs (spin-polarised): from 4 s (40 atoms, 15 k-points, light settings) to 30 s (20 atoms, 160 k-points) on 16 vCPUs, summing to 3.4 min.", "r²SCAN single point, 4 runs (20 atoms, 24 k-points, light settings): from 9 s to 16 s (spin-polarised) on 4 vCPUs (Intel Xeon), summing to 50 s.", "r²SCAN relaxation, 2 runs (20 atoms, spin-polarised): 18 s (24 k-points, 6 steps) and 31 s (40 k-points, 9 steps) on 16 vCPUs (Intel Xeon).", "r²SCAN single point with band energies, 3 runs (40 atoms, spin-polarised): from 24 s (12 k-points, bands at 14 k-points) to 86 s (80 k-points, bands at 53 k-points) on 16 vCPUs, summing to 2.8 min.", "r²SCAN+SOC single point with band energies (40 atoms, 12 k-points, bands at 14 k-points): 30 s on 16 vCPUs (AMD EPYC).", "Together these used 2.1 vCPU-hours."]}}